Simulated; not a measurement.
{"formula": "RbAsBrF3", "space_group": "P-1", "property": "orbital make-up of the electronic states", "method": {"name": "r²SCAN, with Löwdin's projections of the states", "program": "our DFT code", "known_error": "In our tests on 61 crystals, our DFT code and VASP agreed within 0.05 eV on a centre and 1 point on a share nine times in ten, but another choice of orbitals often changes a share by 10 to 60% of itself, and typically moves a centre by 0.1 eV, or by 0.3 for an early metal's d and 0.7 for a metal's p."}, "notes": ["Our DFT code projects the states on free atoms' orbitals, made orthogonal by Löwdin's method, and our own script averages over energy, so counts and shares are approximate.", "A shell's centre is the mean energy of the middle 80% of its filled states, over all its element's atoms, and its marks are the means around their 10% and 90% points. Its count includes its share of the bonds, so a formally empty shell has one too.", "What a shell has below the lowest energy that is counted, as in the 2s bands of N, O and F, is left out, so its count can be short.", "Energies are from the valence-band top, and states are counted down to −12 eV, or −17 for Rb 4p and As 4s. A shell may have gaps between its marks, so its centre is a mean and needn't be a level. Weight in a distant band can pull a mark far out, and the centre too.", "The shares of the highest filled and the lowest empty state are means over any states that are degenerate with them. Those within 0.3 eV can differ, since a flatter band nearby can outweigh that state.", "The rest of the states lies in shells that aren't named, such as most elements' outer s, or in no orbital, as between the atoms. Most metals' empty p shells aren't projected on, so their neighbours' counts and shares take in part of that weight.", "These states are calculated without spin–orbit coupling, which would split Br 4p and Rb 4p.", "The remaining notes are on the crystal's structure and ground state.", "The gap of a halide in r²SCAN is typically 25 to 35% too narrow, by our tests."], "values": {"filled_shells": {"Rb 4p": {"electrons_per_atom": 6.0, "centre_eV": -8.97, "lower_mark_eV": -9.0, "upper_mark_eV": -8.9}, "As 4s": {"electrons_per_atom": 1.6, "centre_eV": -7.76, "lower_mark_eV": -10.7, "upper_mark_eV": -1.2}, "As 4p": {"electrons_per_atom": 1.4, "centre_eV": -4.84, "lower_mark_eV": -6.4, "upper_mark_eV": -1.1}, "Br 4p": {"electrons_per_atom": 5.6, "centre_eV": -0.59, "lower_mark_eV": -1.7, "upper_mark_eV": -0.1}, "F 2p": {"electrons_per_atom": 5.6, "centre_eV": -4.64, "lower_mark_eV": -7.2, "upper_mark_eV": -3.3}}, "shares_within_0.3_eV_of_the_valence_band_top_percent": {"Br 4p": 80, "As 4s": 8, "F 2p": 7, "As 4p": 4, "the rest": 1}, "shares_within_0.3_eV_of_the_conduction_band_bottom_percent": {"As 4p": 65, "F 2p": 14, "Br 4p": 5, "As 4s": 1, "the rest": 16}, "shares_of_the_highest_filled_state_percent": {"Br 4p": 80, "As 4s": 8, "F 2p": 6, "As 4p": 4, "the rest": 1}, "shares_of_the_lowest_empty_state_percent": {"As 4p": 53, "F 2p": 12, "Br 4p": 1, "the rest": 33}}, "structure": {"cell": {"a": 4.689, "b": 7.766, "c": 8.598, "alpha": 113.04, "beta": 99.37, "gamma": 105.99}, "sites": [["Rb", "2i", 0.0085, 0.3333, 0.1745], ["As", "2i", 0.3368, 0.1593, 0.7154], ["Br", "2i", 0.4644, 0.7775, 0.5835], ["F", "2i", 0.2562, 0.7415, 0.1873], ["F", "2i", 0.2902, 0.1349, 0.9101], ["F", "2i", 0.3498, 0.4122, 0.8085]], "relaxed_in": "r²SCAN", "starting_structure": "a calculated one from the Open Quantum Materials Database"}, "ground_state": {"method": "r²SCAN", "program": "our DFT code", "energy_above_hull_meV_per_atom": 0, "magnetic_order": "none"}, "notes_on_the_results": {"notes": ["The highest energy at which Rb 4p holds most of the states is −8.87 eV, and the next band begins 2.30 eV above that."]}, "run_times": {"this_property": ["Our DFT code, r²SCAN single point with density of states (12 atoms, 96 k-points, 936-point k-mesh for the density of states): 54 s on 16 vCPUs (Intel Xeon)."]}}